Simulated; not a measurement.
{"formula": "NiTi6N4", "space_group": "Cmcm", "property": "Bader charges", "method": {"name": "r²SCAN, with Bader's analysis of the density", "program": "our DFT code", "known_error": "In our tests on over 100 crystals, our DFT code's and VASP's mean charges of an element differed by 0.01 e in the median, and by about 0.3 e at most, in perchlorates, where our DFT code's match a calculation with all the electrons."}, "notes": ["Sites are numbered by element in the order of the structure's list, and are given only where an element's atoms differ by 0.05 e or more.", "A Bader charge is not an oxidation state: in a salt it's usually smaller, and in an alloy it also counts how the atoms share the space.", "Our own script averages the atoms' charges, and gives any maximum of the density on a bond between two like atoms of a non-metal or metalloid to those atoms.", "Electrons between the atoms, as in an electride, count as an atom's unless the density has a maximum there."], "values": {"mean_charges_e": {"Ni": -1.91, "Ti": 1.55, "N": -1.86}, "charges_of_unlike_sites_e": {"Ti1": 1.77, "Ti2": 1.15, "Ti3": 1.72, "Ti4": 1.49}, "mean_basin_volumes_Å3": {"Ni": 19.7, "Ti": 9.1, "N": 11.4}}, "structure": {"cell": {"a": 3.015, "b": 10.124, "c": 15.743}, "sites": [["Ni", "4c", 0, 0.1607, 0.25], ["Ti", "4a", 0, 0, 0], ["Ti", "4c", 0, 0.8472, 0.25], ["Ti", "8f", 0, 0.2766, 0.0795], ["Ti", "8f", 0, 0.4611, 0.6526], ["N", "8f", 0, 0.0926, 0.6216], ["N", "8f", 0, 0.363, 0.5401]], "relaxed_in": "r²SCAN", "starting_structure": "a calculated one from the Alexandria database"}, "ground_state": {"method": "r²SCAN", "program": "our DFT code", "energy_above_hull_meV_per_atom": 2, "magnetic_order": "none"}, "run_times": {"this_property": ["Our DFT code, r²SCAN single point with Bader charges (22 atoms, 480 k-points): 38 s on 16 vCPUs (Intel Xeon)."]}}